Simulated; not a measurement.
{"title": "A matched pair for the selective deposition of Ru: Ru(tmm)(CO)₃, with hexyne as the inhibitor, on Ru(0001) and on Ta₂O₅", "precursor": "Ru(tmm)(CO)₃ [tricarbonyl(trimethylenemethane)ruthenium]", "inhibitor": "hexyne [3-hexyne]", "co-reactant": "H₂ [hydrogen]", "series": ["Selective deposition: Ru(tmm)(CO)₃ [tricarbonyl(trimethylenemethane)ruthenium], after each inhibitor, on two surfaces. The first is bare Ru(0001), and the second is amorphous Ta₂O₅ with 4.7 OH per nm²", "Selective deposition: Ru(tmm)(CO)₃ [tricarbonyl(trimethylenemethane)ruthenium], after hexyne [3-hexyne], on two surfaces. The first is bare Ru(0001), and the second is each member in turn"], "method": "Plane-wave PAW DFT, on periodic slabs. Learned potentials quenched any glass and proposed the poses and paths, and r²SCAN+rVV10 refined the lowest, so it gives the structures, bond lengths and charges. The other functionals' energies are single points on those structures, with hybrids only where the slab has a gap. A lower pose or path may exist, and only a few sorts of first reaction were searched. On a layer those were up to three sorts at what is left of the surface, and one attack on the inhibitor.", "known_errors": "Such calculations failed our test of whether they predict a measured selectivity. A kinetic rule, which we fixed beforehand, turned their energies into a call of growth on one surface, on the other, or with no selectivity. It was right for 22 of 50 published cases (44%), where always saying “no selectivity” is right for 25. Of the 25 selective cases it got 6 and had 3 backwards, and it called 9 of the other 25 selective. Where all the functionals agreed it was right for 19 of 38. On 24 further cases it got 11, as does that same guess. This tests the slabs, the energies and that rule together, and says nothing of any one energy's accuracy. The simpler comparisons of rates that are given here weren't tested themselves, and neither they nor the methods' agreement should be read as a forecast of whether or where a film grows. Each surface is one small, ideal patch, which is taken to stay as it is. A rate is that of the most reactive site that was found, however scarce, so a face with few such sites can seem as reactive as one with many. Steps, grain boundaries, dirt, later reactions, the precursor's decomposition in the gas and the growth of nuclei are left out, so a ratio of first steps' rates isn't a film's selectivity. This method's transition states missed our check against measurements: r²SCAN+rVV10 put 18 of 19, mostly of small molecules on silicon and metals, lower against the gas than experiments do, and was off by 0.38 eV on average (76% of their mean size, or 3.7 decades in a rate at 250 °C), and rev-vdW-DF2 by 0.30 eV (59%). A second check judged r²SCAN+rVV10's mean errors by pass marks that we fixed beforehand. Its measurements are mostly of small molecules, and its desorptions mostly of weakly bound ones, near 200 K. The 55 free-energy barriers to desorption from metals were 22% off, mostly too high, which passes, but is no better than guessing one value for all (rev-vdW-DF2 was 30% off, mostly too low, and misses). Without Au and Ag r²SCAN+rVV10's error is 32%, which would miss. The 31 on bare oxides and graphite were 18% off, which passes (rev-vdW-DF2 was 29% off, and misses). The 20 prefactors of desorption were 1.5 decades off, mostly too high, which only just passes, but is no better than guessing one value for all. The 16 free-energy barriers to a first reaction on metals were 26% off, mostly too low, which misses (rev-vdW-DF2 was 26% off, mostly too low, and misses). The 14 free-energy barriers to a layer's decomposition on metals were 51% off, mostly too high, which misses, and is no better than guessing one value for all (rev-vdW-DF2 was 50% off, and misses). The worst was four times too high, in a perfect layer that left its fragments no free site, and 3 more layers gave no value. The 10 chances that a precursor reacts at a collision were 4.2 decades off, too high in 8, which misses, and is no better than guessing one value for all (rev-vdW-DF2 was 4.0 decades off, too high in 8, and misses). About half of those references are our estimates from the dose that saturates a face, whereas the calculation is for its best site. The 12 chances that H₂ or CH₄ reacts at a collision with a metal were 1.6 decades off, too high in 12, which passes (rev-vdW-DF2 was 1.0 decades off, too high in 10, and passes). The 43 full layers' densities were 27% off, which misses. On metals the outcome was right for 42 of 43 molecules that react on heating, and 18 of 27 that leave whole, which misses. Another 5 of its slowest cases hadn't ended. No rate was checked for a precursor of Mo, Ru or Hf, on a native oxide, or for any precursor on a layer. The Ta₂O₅ slab isn't in its lowest form. The values here count from the slab as it was prepared, unless they say otherwise.", "definitions": "Energies are electronic ones, in eV, with no zero-point term. A binding energy, a top and a reaction energy count from the surface and the molecule apart, and are negative where they lie lower. A reaction's top is its highest saddle, or what stands in for one, and its products may lie higher still. Its barrier is that top above the whole molecule's bound state, as it's given. No barrier was searched between that state and the gas or a path's start, so the desorption barrier is taken as the binding's size. A reaction's values are those of the site where its path was followed, and its product may lie lower at another. A table of the fastest reaction's rates takes each method's own fastest at each temperature. But on a layer each reaction's way in from the gas was followed too, and gives the top where it's the harder step. A layer's loss counts from the intact layer, with any co-reactant apart. It's that of one of the better-held molecules, so a weaker one may go sooner, and the last ones later. A method that has no value for it is given r²SCAN+rVV10's in the fates. Those and the uptakes are a freshly dosed layer's, before any co-reactant. A star marks what is bound to the surface, and ·H a molecule or ligand that has taken up a hydrogen.", "rates": {"about": "Rates are by transition-state theory, from each named method's energies on r²SCAN+rVV10's structures, with a value for each temperature. The spread is the range of the methods' logarithms. rev-vdW-DF2 and optB88-vdW are close kin, so their agreement shows little. Gases are ideal, with their translation, rigid rotation, symmetry number and spin. Calculated vibrations are r²SCAN+rVV10's harmonic ones, of the whole molecule and of the surface's light atoms that it engages. A small imaginary one counts as real, and any under 50 cm⁻¹ is raised to that. Vibrations from the clean face are r²SCAN+rVV10's harmonic ones for the same sort of state without the inhibitor, so they leave out any entropy that crowding takes. Estimated vibrations come from a rule of ours, which turns a gas's rigid motions into soft vibrations and is fitted to calculated ones, so their prefactors are only typical ones. On 919 calculated states, most of them outside that fit, it misses the free energy's thermal part by 12% on average (about 13-fold in a rate at 280 °C), and by far more with bulky ligands, so it's shifted to match a like calculated state where there is one. For a bulky precursor that is bonded or reacting on an insulator's layer, that shift instead comes from fits of ours to how tightly its structure is held, made on about 4,000 calculated states. With each face left out in turn, they miss those states' thermal part by 5% on average (about threefold in a rate at 250 °C). They're less sure in the most crowded states, and at a top that is no saddle. On a conductor's layer the same fits are used, and are less sure, since they were made on insulators. They're corrected there by half of their mean miss on the clean face, for that precursor or else for others. Every site is taken to cover 0.2 nm², to match the calculated one, to ignore its neighbours and to trap each molecule that strikes it while it's empty. Desorption follows from that by detailed balance. “At once” marks a constant over kT/h, about 10¹³ s⁻¹, where this theory fails and no spread is given. A reaction's rate is how fast an unreacted site is converted for good, if that were its only reaction. A product can fall back until its by-product leaves, or until a further step uses it up, which is assumed to take a second. Only the time that a site spends unreacted is counted, so a rate can exceed that step's. A layer's group that leaves as a molecule counts as lost only once it's in the gas. An H atom that splits off an arriving molecule on a metal is assumed not to return. The rate includes the wait for a molecule, so it can't exceed the collisions, and methods that all reach that limit may still differ on the barrier. Tunnelling, other conformers and a weakly bound molecule's free gliding are left out, so the spread isn't the whole error. These are single steps on an ideal face, and not rates of growth.", "celsius": [150, 250, 350], "pressures_Pa": {"precursor": 10, "inhibitor": 100, "co-reactant": 100}}, "surfaces": {"Ru(0001)": {"is": "bare Ru(0001)", "work_function_eV": {"r²SCAN+rVV10": 5.15}}, "Ta₂O₅": {"is": "amorphous Ta₂O₅ with 4.7 OH per nm²", "note": "This is one patch of 1.3 nm² of one glass, whose sites differ from each other and from other patches'.", "slab's_band_edges_from_the_vacuum_eV": {"r²SCAN+rVV10": {"highest_filled": -6.63, "lowest_empty": -2.87}, "HSE06-D3(BJ)": {"highest_filled": -7.41, "lowest_empty": -2.54}}}}, "precursor_on_the_clean_surfaces": {"Ru(0001)": {"doubts": ["Some of these results are doubtful; see the notes after them."], "whole_molecule": {"shortest_distances_Å": {"its C to the face's Ru": 2.0, "its Ru to the face's Ru": 2.66, "its O to the face's Ru": 2.19}, "its_most_stretched_bond": "Ru–C, by 61%", "bader_charge_of_the_bound_molecule_e": -1.39, "binding_energy_eV": {"r²SCAN+rVV10": -4.17, "rev-vdW-DF2": -3.54, "optB88-vdW": -3.2, "spread": "0.97 eV (23%)"}, "vibrations": "calculated", "desorption": {"log10_prefactor_per_second_at_250_C": 18.9, "log10_rate_constant_per_second": {"r²SCAN+rVV10": [-32.3, -22.5, -15.8], "rev-vdW-DF2": [-24.7, -16.3, -10.7], "optB88-vdW": [-20.7, -13.1, -8.0], "spread": [11.6, 9.4, 7.8]}}}, "fastest_reaction_by_r²SCAN+rVV10_at_250_C": {"equation": "Ru(tmm)(CO)₃ → C₇H₅O₃Ru* + H*, by C–H scission", "doubts": ["Its top is the highest structure on the lowest way through all that DFT's search calculated, and may be no true saddle.", "Some of these results are doubtful; see the notes after them."], "sort": "scission of one of its C–H bonds", "lengths_at_its_top_Å": {"C–H, parting": 1.57}, "bader_charge_of_the_gas's_atoms_at_its_end_e": -1.74, "reaction_energy_eV": {"r²SCAN+rVV10": -4.55, "rev-vdW-DF2": -3.88, "optB88-vdW": -3.49, "spread": "1.06 eV (23%)"}, "vibrations": "calculated", "log10_prefactor_per_second_at_250_C": 13.1, "notes_on_the_results": {"doubts": ["An approximate top stands in for its transition state, so its rate is rough."]}}, "other_reactions": [{"equation": "Ru(tmm)(CO)₃ → Ru(tmm)(CO)₂* + CO*", "doubts": ["Some of these results are doubtful; see the notes after them."], "r²SCAN+rVV10": {"reaction_energy_eV": -4.26}, "notes_on_the_results": {"doubts": ["At 250 °C its product mostly falls back.", "Its top has no imaginary vibration among the atoms that were moved, so it's very flat, or needs more of the face to move.", "Its reaction energy is that of a lower form of the product, to which no way was calculated."]}}], "notes_on_the_results": {"doubts": ["The bound molecule has a bond far longer than in the gas (Ru–C, by 61%), so it's only loosely called whole. Its binding, and the barriers that count from it, are those of a molecule that has already opened or partly come apart."]}}, "Ta₂O₅": {"whole_molecule": {"shortest_distances_Å": {"its O to the face's H": 2.14}, "bader_charge_of_the_bound_molecule_e": 0.0, "binding_energy_eV": {"r²SCAN+rVV10": -0.96, "rev-vdW-DF2": -0.75, "optB88-vdW": -1.06, "HSE06-D3(BJ)": -1.12, "ωB97M-V": -1.04, "spread": "0.37 eV (39%)"}, "vibrations": "calculated", "desorption": {"log10_prefactor_per_second_at_250_C": 17.5, "log10_rate_constant_per_second": {"r²SCAN+rVV10": [7.3, 9.3, 10.6], "rev-vdW-DF2": [9.9, 11.4, 12.4], "optB88-vdW": [6.1, 8.3, 9.8], "HSE06-D3(BJ)": [5.5, 7.8, 9.3], "ωB97M-V": [6.4, 8.5, 10.0], "spread": [4.4, 3.6, 3.1]}}}, "fastest_reaction_by_r²SCAN+rVV10_at_250_C": {"equation": "O–H* + Ru(tmm)(CO)₃ → O–Ru(CO)₃(tmm·H)*", "doubts": ["Some of these results are doubtful; see the notes after them."], "sort": "addition of the face's O–H to its tmm ligand and its Ru", "lengths_at_its_top_Å": {"O–H, parting": 1.45, "H–C, forming": 1.35, "Ru–O, forming": 3.2}, "bader_charge_of_the_gas's_atoms_at_its_end_e": 0.71, "reaction_energy_eV": {"r²SCAN+rVV10": -1.41, "rev-vdW-DF2": -1.19, "optB88-vdW": -1.57, "HSE06-D3(BJ)": -1.49, "ωB97M-V": -1.54, "spread": "0.38 eV (27%)"}, "vibrations": "calculated", "log10_prefactor_per_second_at_250_C": 12.9, "notes_on_the_results": {"doubts": ["A path with a saddle 0.24 eV lower was passed over, for its poorer product or its other stages.", "Its reaction energy is that of a lower form of the product, to which no way was calculated."]}}, "other_reactions": [{"equation": "Ru(tmm)(CO)₃ → Ru(tmm)(CO)₂* + CO", "r²SCAN+rVV10": {"reaction_energy_with_the_by_product_in_the_gas_eV": 0.4}}]}}, "inhibitor_on_the_clean_surfaces": {"Ru(0001)": {"whole_molecule": {"shortest_distances_Å": {"its C to the face's Ru": 2.1}, "its_most_stretched_bond": "C–C, by 18%", "bader_charge_of_the_bound_molecule_e": -0.62, "binding_energy_eV": {"r²SCAN+rVV10": -3.57, "rev-vdW-DF2": -3.21, "optB88-vdW": -3.04, "spread": "0.53 eV (15%)"}, "vibrations": "calculated", "desorption": {"log10_prefactor_per_second_at_250_C": 18.8, "log10_rate_constant_per_second": {"r²SCAN+rVV10": [-23.7, -15.5, -10.0], "rev-vdW-DF2": [-19.3, -12.0, -7.1], "optB88-vdW": [-17.3, -10.4, -5.7], "spread": [6.4, 5.1, 4.3]}}}, "fastest_reaction_by_r²SCAN+rVV10_at_250_C": {"equation": "hexyne → C₆H₉* + H*, by C–H scission", "doubts": ["Some of these results are doubtful; see the notes after them."], "sort": "scission of one of its C–H bonds", "lengths_at_its_top_Å": {"C–H, parting": 1.59}, "bader_charge_of_the_gas's_atoms_at_its_end_e": -0.98, "vibrations": "calculated", "log10_prefactor_per_second_at_250_C": 13.2, "notes_on_the_results": {"doubts": ["By r²SCAN+rVV10 at 250 °C its H could return within a second, so its rate holds only if that H is carried off.", "Its reaction energy is that of a lower form of the product, to which no way was calculated."]}}}}, "inhibitor_layers": {"Ru(0001)": {"form": "a layer of C₆H₉ from hexyne, held by C–Ru bonds (hexyne → C₆H₉* + ½ H₂)", "molecules_in_the_cell": 5, "molecules_per_nm2": 3.2, "height_Å": 4.8, "bonds_to_the_face": {"C–Ru": {"for_each_molecule": 6.4, "mean_Å": 2.18}}, "share_of_the_face_hidden_from_above": 0.94, "widest_opening_from_above_Å": 0.9, "widest_opening_with_one_missing_Å": 1.8, "energy_of_adding_the_first_eV": {"r²SCAN+rVV10": -3.16, "rev-vdW-DF2": -2.88, "optB88-vdW": -2.71, "spread": "0.45 eV (14%)"}, "loss_by_H₂": {"equation": "C₆H₉* + H₂ → hexyne + H*", "doubts": ["Some of these results are doubtful; see the notes after them."], "note": "Its top isn't given, as no sound one was located.", "reaction_energy_with_the_by_product_in_the_gas_eV": {"r²SCAN+rVV10": 1.73, "rev-vdW-DF2": 1.53, "optB88-vdW": 1.47, "spread": "0.26 eV (15%)"}, "vibrations": "calculated", "log10_rate_per_molecule_per_second": {"r²SCAN+rVV10": [-13.5, -7.6, -4.6], "rev-vdW-DF2": [-9.5, -5.5, -3.0], "optB88-vdW": [-8.5, -4.9, -2.5], "spread": [5.0, 2.7, 2.1]}, "notes_on_the_results": {"doubts": ["One of its bonds parts where no saddle was located, so its saddle is that of another stage.", "The layer is crowded, in that its weakest molecule gains 1.7 eV less than a lone one in r²SCAN+rVV10. Any one molecule's loss can relieve that, so a fast loss may only thin the layer."]}}}, "Ta₂O₅": {"form": "a layer of C₆H₁₁ from hexyne, held by C–O bonds, in place of some of the face's H (hexyne + H* → C₆H₁₁*)", "molecules_in_the_cell": 4, "molecules_per_nm2": 3.1, "height_Å": 3.9, "bonds_to_the_face": {"C–O": {"for_each_molecule": 1.0, "mean_Å": 1.36}}, "share_of_the_face_hidden_from_above": 0.94, "widest_opening_from_above_Å": 1.1, "widest_opening_with_one_missing_Å": 3.7, "face's_protons_left_in_the_cell": {"O–H": 2}, "energy_of_adding_the_first_eV": {"r²SCAN+rVV10": -2.0, "rev-vdW-DF2": -1.87, "optB88-vdW": -2.09, "HSE06-D3(BJ)": -2.18, "ωB97M-V": -1.94, "spread": "0.31 eV (16%)"}, "loss_by_heat": {"equation": "C₆H₁₁O* + H* → C₆H₁₂O", "doubts": ["The C₆H₁₂O that leaves is the enol. The ketone wasn't searched, and may leave sooner."], "note": "In r²SCAN+rVV10 its top is crossed far faster than this, and the rate is set by the escape of what leaves.", "reaction_energy_with_the_by_product_adsorbed_eV": {"r²SCAN+rVV10": 0.23, "rev-vdW-DF2": 0.23, "optB88-vdW": 0.21, "HSE06-D3(BJ)": 0.27, "ωB97M-V": 0.18, "spread": "0.09 eV (39%)"}, "reaction_energy_with_the_by_product_in_the_gas_eV": {"r²SCAN+rVV10": 1.55, "rev-vdW-DF2": 1.39, "optB88-vdW": 1.67, "HSE06-D3(BJ)": 1.62, "ωB97M-V": 1.64, "spread": "0.28 eV (18%)"}, "vibrations": "calculated", "log10_rate_per_molecule_per_second": {"r²SCAN+rVV10": [1.0, 4.3, 6.5], "rev-vdW-DF2": [2.9, 5.9, 7.8], "optB88-vdW": [-0.5, 3.1, 5.5], "HSE06-D3(BJ)": [0.1, 3.6, 6.0], "ωB97M-V": [-0.1, 3.4, 5.8], "spread": [3.4, 2.8, 2.3]}, "notes_on_the_results": {"doubts": ["The step C₆H₁₁O* + H* → C₆H₁₂O uses up a cell's 2 remaining acidic H, so by itself it can take at most 2 of its 4 molecules, and only thins the layer."]}}, "loss_by_H₂": {"equation": "C₆H₁₁O* + H₂ → C₆H₁₂O + H*", "doubts": ["The C₆H₁₂O that leaves is the enol. The ketone wasn't searched, and may leave sooner."], "reaction_energy_with_the_by_product_in_the_gas_eV": {"r²SCAN+rVV10": 2.12, "rev-vdW-DF2": 2.1, "optB88-vdW": 2.4, "HSE06-D3(BJ)": 2.05, "ωB97M-V": 2.04, "spread": "0.36 eV (17%)"}, "vibrations": "calculated", "log10_rate_per_molecule_per_second": {"r²SCAN+rVV10": [-18.7, -14.5, -11.7], "rev-vdW-DF2": [-20.0, -15.6, -12.6], "optB88-vdW": [-20.4, -15.7, -12.7], "HSE06-D3(BJ)": [-19.4, -15.1, -12.2], "ωB97M-V": [-19.6, -15.2, -12.3], "spread": [1.7, 1.2, 1.0]}}, "notes_on_the_results": {"doubts": ["By r²SCAN+rVV10 this form wouldn't be taken up in 100 s at 100 Pa and then stay for a second, between 100 and 300 °C, so the layer may not form."]}}}, "precursor_on_a_full_layer": {"Ru(0001)": {"cell": "1.57 nm², with 175 atoms in the slab and its layer, 2×2 k-points and a cutoff of 540 eV", "not_searched": ["No attack on the inhibitor was searched, since none of the usual sorts suits it and this precursor."], "whole_molecule": {"shortest_distances_Å": {"its H to an inhibitor's H": 2.21}, "height_of_its_Ru_above_the_undisturbed_layer's_highest_heavy_atom_Å": 2.8, "bader_charge_of_the_bound_molecule_e": -0.02, "binding_energy_eV": {"r²SCAN+rVV10": -0.45, "rev-vdW-DF2": -0.34, "optB88-vdW": -0.52, "spread": "0.18 eV (40%)"}, "vibrations": "estimated", "desorption": {"log10_rate_constant_per_second": {"r²SCAN+rVV10": ["at once", "at once", "at once"], "rev-vdW-DF2": ["at once", "at once", "at once"], "optB88-vdW": [12.7, "at once", "at once"]}}}, "fastest_reaction_by_r²SCAN+rVV10_at_250_C": {"equation": "Ru(tmm)(CO)₃ → C₇H₅O₃Ru* + H*, by C–H scission", "doubts": ["Some of these results are doubtful; see the notes after them."], "sort": "scission of one of its C–H bonds", "lengths_at_its_top_Å": {"C–H, parting": 1.68}, "vibrations": "estimated", "log10_prefactor_per_second_at_250_C": 11.4, "notes_on_the_results": {"doubts": ["By r²SCAN+rVV10 at 250 °C its H could return within a second, so its rate holds only if that H is carried off.", "The search moved inhibitors by up to 2.1 Å across the face, and the energies include that. No barrier to those moves was calculated, so the layer may block more than this shows."]}}, "other_reactions": [{"equation": "Ru(tmm)(CO)₃ → Ru(tmm)(CO)₂* + CO*"}]}, "Ta₂O₅": {"note": "These take the layer as given, though r²SCAN+rVV10 doesn't show it to stay at 150 or 250 or 350 °C.", "not_searched": ["No attack on the inhibitor was searched, since none of the usual sorts suits it and this precursor."], "whole_molecule": {"shortest_distances_Å": {"its H to an inhibitor's H": 2.29}, "height_of_its_Ru_above_the_undisturbed_layer's_highest_heavy_atom_Å": 0.9, "bader_charge_of_the_bound_molecule_e": -0.02, "binding_energy_eV": {"r²SCAN+rVV10": -0.64, "rev-vdW-DF2": -0.48, "optB88-vdW": -0.76, "HSE06-D3(BJ)": -0.58, "ωB97M-V": -0.7, "spread": "0.28 eV (44%)"}, "vibrations": "estimated", "desorption": {"log10_prefactor_per_second_at_250_C": 17.6, "log10_rate_constant_per_second": {"r²SCAN+rVV10": [11.3, 12.5, "at once"], "rev-vdW-DF2": ["at once", "at once", "at once"], "optB88-vdW": [9.8, 11.3, 12.3], "HSE06-D3(BJ)": [12.0, "at once", "at once"], "ωB97M-V": [10.5, 11.9, 12.8]}}}}}, "precursor_on_a_layer_with_one_molecule_missing": {"Ru(0001)": {"cell": "1.57 nm², with 160 atoms in the slab and its layer, 2×2 k-points and a cutoff of 540 eV", "not_searched": ["No attack on the inhibitor was searched, since none of the usual sorts suits it and this precursor."], "whole_molecule": {"shortest_distances_Å": {"its H to an inhibitor's H": 2.08}, "height_of_its_Ru_above_the_undisturbed_layer's_highest_heavy_atom_Å": 2.1, "bader_charge_of_the_bound_molecule_e": -0.02, "binding_energy_eV": {"r²SCAN+rVV10": -0.55, "rev-vdW-DF2": -0.39, "optB88-vdW": -0.61, "spread": "0.22 eV (40%)"}, "vibrations": "estimated", "desorption": {"log10_rate_constant_per_second": {"r²SCAN+rVV10": [12.4, "at once", "at once"], "rev-vdW-DF2": ["at once", "at once", "at once"], "optB88-vdW": [11.6, 12.8, "at once"]}}}, "fastest_reaction_by_r²SCAN+rVV10_at_250_C": {"equation": "Ru(tmm)(CO)₃ → C₇H₅O₃Ru* + H*, by C–H scission", "doubts": ["Some of these results are doubtful; see the notes after them."], "sort": "scission of one of its C–H bonds", "lengths_at_its_top_Å": {"C–H, parting": 1.55}, "vibrations": "estimated", "log10_prefactor_per_second_at_250_C": 11.6, "notes_on_the_results": {"doubts": ["By r²SCAN+rVV10 at 250 °C its H could return within a second, so its rate holds only if that H is carried off."]}}}, "Ta₂O₅": {"note": "These take the layer as given, though r²SCAN+rVV10 doesn't show it to stay at 150 or 250 or 350 °C.", "not_searched": ["No attack on the inhibitor was searched, since none of the usual sorts suits it and this precursor."], "whole_molecule": {"shortest_distances_Å": {"its O to the face's H": 2.06}, "height_of_its_Ru_above_the_undisturbed_layer's_highest_heavy_atom_Å": -0.5, "bader_charge_of_the_bound_molecule_e": 0.01, "binding_energy_eV": {"r²SCAN+rVV10": -0.72, "rev-vdW-DF2": -0.65, "optB88-vdW": -0.94, "HSE06-D3(BJ)": -0.8, "spread": "0.29 eV (40%)"}, "vibrations": "estimated", "desorption": {"log10_prefactor_per_second_at_250_C": 17.6, "log10_rate_constant_per_second": {"r²SCAN+rVV10": [10.3, 11.7, 12.6], "rev-vdW-DF2": [11.1, 12.4, "at once"], "optB88-vdW": [7.7, 9.6, 10.9], "HSE06-D3(BJ)": [9.3, 10.9, 12.0], "spread": [3.4, 2.8, null]}}}, "fastest_reaction_by_r²SCAN+rVV10_at_250_C": {"equation": "O–H* + Ru(tmm)(CO)₃ → O–Ru(CO)₃(tmm·H)*", "doubts": ["Some of these results are doubtful; see the notes after them."], "sort": "addition of the face's O–H to its tmm ligand and its Ru", "lengths_at_its_top_Å": {"O–H, parting": 1.51, "H–C, forming": 1.25, "Ru–O, forming": 3.04}, "vibrations": "calculated and estimated", "log10_prefactor_per_second_at_250_C": 12.0, "notes_on_the_results": {"doubts": ["By r²SCAN+rVV10 at 250 °C its product mostly falls back, so its rate rests on the assumed further step, and would be higher if that is quicker."]}}, "other_reactions": [{"equation": "Ru(tmm)(CO)₃ → Ru(tmm)(CO)₂* + CO", "r²SCAN+rVV10": {"reaction_energy_with_the_by_product_in_the_gas_eV": 1.05}}]}}, "comparison": {"about": "These are calculated steps on ideal slabs, and no forecast of whether or where a film grows, even where the methods agree. A rule that we built on such steps called 22 of 50 published cases of selective deposition rightly (44%), where always saying “no selectivity” gets 25. What follows comes from the same states as the rates above. The precursor's uptake is how often an empty site gains it for at least a second. Where the bound molecule stays that long, every collision is assumed to count, less any that a calculated saddle before that state turns back. Otherwise it's the collisions times the chance of its likeliest reaction that leaves its central atom there. It has a range where a product can fall back or carry that atom off, or where the whole molecule, if it ignored its neighbours, would fill most sites but leaves within a second, as the further step that uses that state up takes a second or no time. Where r²SCAN+rVV10 has a by-product leave within that second, its calculated exit is the further step, and gives no range. By our own criterion the inhibitor stays where a lone molecule takes the layer's form within 100 s at 100 Pa, and then can't return to the gas within a second. A form that loses an H to a metal, or an acidic one to a bare metallic nitride's N or a metal's adsorbed O (whose hop to the metal is assumed), stays instead unless it's over 0.2 eV uphill in free energy, with that H adsorbed or gone as H₂ at 0.1 Pa, and always where we lack the H's energy. The layer is then taken to be complete, unless heat removes one of its molecules, or takes one over the top of a scission on a metal (other than a β hydrogen's), within a second, which may only thin it, and the precursor then has no rate. Nor has it where a form that wouldn't last crosses such a top, or loses one of two fragments other than H, sooner than it returns to the gas. Otherwise, where no form stays the surface is taken to be clean, though a few molecules may still break there, and where only another form does, whose layer wasn't calculated, the precursor has no rate. A layer is full by our own cut-off on what a further molecule gains, and a missing molecule's site is as it was before the inhibitor came. Further bonds, cross-links and reactions of a molecule's leftover ligands are left out, and only a few sorts of loss were searched. A form that has given off a by-product is assumed not to return, though on a hydroxylated oxide it might, by taking a neighbouring OH's proton.", "the_inhibitor's_fate": {"Ru(0001)": {"note": "These leave out its decomposition, which has no calculated rate.", "r²SCAN+rVV10": ["stays unless it decomposes", "stays unless it decomposes", "stays unless it decomposes"], "rev-vdW-DF2": ["stays unless it decomposes", "stays unless it decomposes", "stays unless it decomposes"], "optB88-vdW": ["stays unless it decomposes", "stays unless it decomposes", "stays unless it decomposes"]}, "Ta₂O₅": {"r²SCAN+rVV10": ["reacts too slowly to stay", "reacts too slowly to stay", "reacts too slowly to stay"], "rev-vdW-DF2": ["reacts too slowly to stay", "reacts too slowly to stay", "reacts too slowly to stay"], "optB88-vdW": ["reacts too slowly to stay", "is thinned by heat", "is thinned by heat"], "HSE06-D3(BJ)": ["reacts too slowly to stay", "reacts too slowly to stay", "reacts too slowly to stay"], "ωB97M-V": ["reacts too slowly to stay", "reacts too slowly to stay", "reacts too slowly to stay"]}}, "log10_of_the_precursor's_uptake_on_Ru(0001)_over_that_on_Ta₂O₅": {"without the inhibitor": {"r²SCAN+rVV10": [7.5, 7.0, 7.5], "rev-vdW-DF2": [8.4, 8.0, "7.2 to 9.3"], "optB88-vdW": [5.2, 5.1, "5.0 to 6.2"], "spread": [3.2, 2.9, 3.1]}}, "at_250_C": {"the inhibitor": "By r²SCAN+rVV10, on Ru(0001) the inhibitor stays unless it decomposes, and on Ta₂O₅ it reacts too slowly to stay. On Ru(0001) one more molecule would still lower the free energy, by about 0.1 eV, so a real layer may be denser, and may block better. On Ru(0001) no rate is given for the layer's loss by heat. On Ta₂O₅ the inhibitor would react in about 10^3.2 s, so a longer dose or a slightly lower barrier would leave some of it. On Ta₂O₅ the inhibitor's own barrier is rough, as its top is no saddle. By optB88-vdW, on Ta₂O₅ it is thinned by heat. The film's own surface is like Ru(0001), so in this model further doses of the inhibitor would fare on the film as they do there.", "without the inhibitor": "By r²SCAN+rVV10, on Ru(0001) the precursor binds by 4.2 eV and stays, and is assumed to be taken up at every collision, which is an upper limit, as any barrier on its way in is left out. On Ru(0001) its bound state already has a bond far longer than in the gas, and so is partly reacted. On Ta₂O₅ the precursor is taken up by reacting (O–H* + Ru(tmm)(CO)₃ → O–Ru(CO)₃(tmm·H)*), at about 10^-3 s⁻¹. On Ta₂O₅ that reaction may have an easier way than the one that is given, so the rate may be too low. Its calculated uptake is at least tenfold faster on Ru(0001) by all 3 methods."}}, "run_times": {"about": "Measured hours of all the calculations that this pair draws on, most of which other records share. A card is a GPU.", "programs": ["dft", "dft", "PET-MAD-S 1.6.0", "simple-dftd3 1.7"], "r²SCAN+rVV10": {"core_hours": 1519.92, "card_hours": 1.6}, "rev-vdW-DF2": {"core_hours": 202.46}, "optB88-vdW": {"core_hours": 202.34}, "HSE06-D3(BJ)": {"core_hours": 91.84, "card_hours": 0.15}, "ωB97M-V": {"core_hours": 244.87, "card_hours": 0.34}, "searches, and other runs": {"core_hours": 664.41, "card_hours": 0.31}}}